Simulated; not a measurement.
{"formula": "NaNbO3", "space_group": "R-3", "property": "spin–orbit splittings at the band edges", "method": {"name": "r²SCAN with spin–orbit coupling", "program": "dft", "known_error": "In our tests on 11 semiconductors with no atom heavier than tellurium, r²SCAN's split-off energies were typically 5% under the measured ones (in Carrier and Wei, arXiv:cond-mat/0403409), while its gaps are usually too narrow, and its spin splittings have had only one test against measurement (Sakano et al., arXiv:1205.3005)."}, "notes": ["The bands, and so the gap, were made self-consistent with spin–orbit coupling, with no atom moved.", "The crystal has an inversion, which with time reversal keeps every level twofold, so no band's spins are split.", "Coordinates of k are in the reciprocal axes of the conventional cell.", "The remaining notes are on the crystal's structure and ground state.", "In a wide-gap oxide of Ti, V, Nb, Ta, Mo or W, the gap in r²SCAN is typically 0 to 15% below the measured edge of absorption, by our tests."], "structure": {"cell": {"a": 5.342, "c": 15.54}, "sites": [["Na", "6c", 0, 0, 0.1421], ["Nb", "6c", 0, 0, 0.3518], ["O", "18f", 0.0109, 0.3964, 0.9278]], "relaxed_in": "r²SCAN", "starting_structure": "a measured one from the Crystallography Open Database"}, "values": {"r²SCAN_gap_without_the_coupling_eV": 4.57, "r²SCAN_gap_with_the_coupling_eV": 4.57, "valence_top_at": "near k = (0.03, 0.4, 1.32)", "conduction_bottom_at": "zone-boundary point k = (0, 0.5, 1)", "valence_spin_splitting_meV": 0, "valence_spin_splitting_coefficient_α_eV_Å": 0, "conduction_spin_splitting_meV": 0, "conduction_spin_splitting_coefficient_α_eV_Å": 0}, "measured": ["Measured on NaNbO3 (Pbcm): band gap 3.48 eV."], "ground_state": {"method": "r²SCAN", "program": "dft", "energy_above_hull_meV_per_atom": 0, "magnetic_order": "none"}, "notes_on_the_results": {"notes": ["Without the coupling, neither edge is a threefold level that lies clear of the other bands, so no split-off energy is given."]}, "run_times": {"this_property": ["r²SCAN+SOC single point with band energies (10 atoms, 81 k-points, with a search for the band edges over many further k-points): 16 s on 16 vCPUs (Intel Xeon)."]}}